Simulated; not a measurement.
{"step": "TiHBr3* → TiBr3* + H*", "face": "Al₃Ti(110)", "about": "Part of a network of reactions for the thermal atomic layer deposition of Al3Ti on itself. The slab was cut from the crystal at rev-vdW-DF2's lattice (a = 3.833, c = 8.610 Å), and is 8.1 Å thick, with its lowest 57% of atoms held and Al outermost. In rev-vdW-DF2 it had the lowest surface energy of 23 endings of 9 low-index faces that aren't polar, each in its smallest cell, at chemical potentials midway between those of the film's equilibria with its two neighbouring solids. In rev-vdW-DF2's tests of this slab with Cl, CO and an adatom, a finer k-mesh than the energies' moved an energy of adsorption by up to 0.03 eV (1.9%), a wider cell (where the site was the same) by 0.007 eV (0.5%), and more held layers by 0.07 eV (4.5%), where the percentages are of those energies' mean size.", "method": "Plane-wave PAW DFT in our DFT code. rev-vdW-DF2 made the structures and vibrations, from starts that learned potentials proposed, and r²SCAN+rVV10, optB88-vdW and RPBE are single points on those structures. optB88-vdW is close kin to rev-vdW-DF2, so their agreement shows little, and RPBE has no dispersion, so it binds large fragments too weakly. A star marks what is adsorbed. Each fragment is alone in its cell on a clean face, where a film that grows is crowded and rough. Energies are electronic, with no zero-point energy unless they say so. The slab is Al66Ti18, with its lowest 48 atoms held, in a cell of 1.40 nm² by 25 Å, with a dipole correction. Its k-mesh is 2×2 shifted for structures and 3×3 shifted for energies, which are extrapolated from a Gaussian smearing of 0.2 eV. Each energy had a search for lower electronic states. rev-vdW-DF2's also tested for a magnet, and the other methods have spin only where it found one. Wavenumbers are with the slab held still, so by the reduced mass the stretch of a bond to one of its atoms is too low, by up to about half where that atom is much the lighter. Reactants and products are each at their lowest found, and apart, from runs that aren't among those timed here. Atoms count as bonded within 1.22 times the sum of their covalent radii plus 0.1 Å, and hollows of different stacking aren't told apart.", "search": "The learned potential PET-MAD began 18 scans and 40 guesses with the bonds half made, and refined the lowest, which it also tried at 24 other places. Another learned potential climbed from 32 copies of the lowest tops. DFT tried 2 of the lowest paths, and a lower one may exist. Moves between sites and conformers are taken to be faster than the step. One calculator jumped between all these structures, which is the likely cause of any warning on its trajectory's energy.", "known_errors": ["Against 15 barriers of small molecules on Ru, Rh, Ir and NiAl, derived from measurements (three are those of functionals that match molecular beams, one of them RPBE), the mean absolute error was 0.41 eV (46% of the mean size) in rev-vdW-DF2, 0.50 (55%) in r²SCAN+rVV10, 0.35 (39%) in optB88-vdW and 0.16 (18%) in RPBE. On average rev-vdW-DF2 put the 7 from the gas 0.56 eV (77%) too low, the 5 splittings on the surface 0.29 eV (31%) too low and the 3 recombinations 0.28 eV (22%) too high. In rev-vdW-DF2, 29 differences between them of over 0.2 eV (0.87 on average) were 58% off, and 86% had the right sign. So rev-vdW-DF2 missed our pass mark (0.2 eV and 25%, with differences under 50% off and 85% right in sign). RPBE met it. Trends between faces are barely tested. No measured case had a halogen, a precursor or a large ligand, or was on Mo or a silicide.", "In all 26 whole reactions that were checked against tabulated enthalpies (of metal halides, carbonyls and RuO₄), all four methods put the way from the gaseous precursor to the film too far uphill, by a mean 1.6 to 1.9 eV a molecule (47% to 57% of the mean size). Their spread doesn't show this error, and how it's shared among the steps is unknown.", "A random 162 steps were searched again on PET-MAD alone, about three times as hard and from another seed. In rev-vdW-DF2 its top was over 0.1 eV lower (about 14% of a typical barrier) in 24, and that much higher in 11. Only 10 of the lower ones were converged saddles that lead to the products, and those were at most 0.5 eV lower.", "As a test of the program alone, VASP made r²SCAN+rVV10 single points on the same structures for 1099 steps of smaller fragments without spin. Its barriers differed from our DFT code's by a mean 0.004 eV (0.6% of their mean size), and by at most 0.03."], "outcome": "The top is a saddle that was converged on DFT's forces, with a negative curvature along its mode. DFT relaxations from its two sides gave the structures before and after it. Those could stop at 0.05 eV/Å, so either may be a shelf and no true minimum.", "top_above_the_reactants_eV": {"rev-vdW-DF2": 0.73, "r²SCAN+rVV10": 0.68, "optB88-vdW": 0.75, "RPBE": 0.69, "range": "0.07 eV, 10% of their mean size (0.07 eV without RPBE)"}, "reaction_energy_eV": {"rev-vdW-DF2": 0.35, "r²SCAN+rVV10": 0.24, "optB88-vdW": 0.38, "RPBE": 0.35, "range": "0.14 eV, 42% of their mean size (0.14 eV without RPBE)", "signs": "agree"}, "rates": {"about": "By transition-state theory, at kT/h over the highest in free energy of the top and the two sides, with no tunnelling, diffusion or count of equivalent paths. Where two fragments meet, a constant is per site, and is to be multiplied by both coverages. The adsorbate's atoms vibrate harmonically on a rigid slab, with imaginary modes and those under 50 cm⁻¹ raised to that, which understates the entropy of what is loosely bound.", "°C": [200, 300, 400], "forward": {"rev-vdW-DF2_zero_point_change_to_the_top_eV": -0.09, "rev-vdW-DF2_prefactor_over_the_top_at_300_°C_per_s": "2.3e+13", "log10_rate_constant_per_s": {"rev-vdW-DF2": [6.4, 7.7, 8.6], "r²SCAN+rVV10": [6.9, 8.1, 8.9], "optB88-vdW": [6.2, 7.6, 8.5], "RPBE": [6.9, 8.1, 8.9], "range": [0.7, 0.5, 0.4], "range_without_RPBE": [0.7, 0.5, 0.4]}}, "backward": {"rev-vdW-DF2_zero_point_change_to_the_top_eV": -0.06, "rev-vdW-DF2_prefactor_over_the_top_at_300_°C_per_s": "1.0e+13", "log10_rate_constant_per_s": {"rev-vdW-DF2": [9.5, 10.2, 10.6], "r²SCAN+rVV10": [8.8, 9.6, 10.2], "optB88-vdW": [9.6, 10.2, 10.7], "RPBE": [9.9, 10.5, 10.9], "range": [1.1, 0.9, 0.7], "range_without_RPBE": [0.8, 0.6, 0.5]}}}, "in_rev-vdW-DF2": {"apart": {"TiHBr3*": "Ti to 4 Al and 1 Ti; Br to 1 Al (×3); H to 1 Al", "TiBr3*": "Ti to 4 Al and 1 Ti; Br to 1 Al (×3)", "H*": "H to 2 Al and 1 Ti"}, "along_the_path": {"before": {"eV_against_the_top_on_the_structures_mesh": -0.72, "parting_Ti1–H5_Å": 1.85, "bonded": "Ti to 4 Al and 1 Ti; Br to 1 Al (×3); H to 1 Al"}, "top": {"eV_against_the_top_on_the_structures_mesh": 0.0, "parting_Ti1–H5_Å": 2.89, "bonded": "Ti to 4 Al and 1 Ti; Br to 1 Al (×3); H to 1 Al"}, "after": {"eV_against_the_top_on_the_structures_mesh": -0.06, "parting_Ti1–H5_Å": 3.52, "bonded": "Ti to 4 Al and 1 Ti; Br to 1 Al (×3); H to 2 Al"}}, "at_the_top": {"bonds_to_the_slab_Å": {"Ti1–Ti(s)": [2.7], "Ti1–Al(s)": [2.92, 2.93, 2.96, 2.99], "Br2–Al(s)": [2.55], "Br3–Al(s)": [2.58], "Br4–Al(s)": [2.69], "H5–Al(s)": [1.72]}, "own_bonds_Å": {"Ti1–Br2": 2.57, "Ti1–Br3": 2.56, "Ti1–Br4": 2.49}, "bader_charge_e": -1.69, "bader_charges_e": {"Ti1": 1.12, "Br2": -0.69, "Br3": -0.69, "Br4": -0.65, "H5": -0.79}, "work_function_eV": {"clean": 4.3, "with_it": 4.52}, "d_band_centre_of_the_bonded_atoms_when_clean_eV": 1.23, "moment_of_the_cell_μB": 0.25, "largest_move_of_a_slab_atom_Å": 0.12, "wavenumbers_cm-1": "545i 28 39 53 71 82 91 107 116 124 213 221 277 449 1350", "structure_Å": "Ti1 0.00 0.00 1.47; Br2 -1.76 -1.54 2.54; Br3 -1.06 2.03 2.62; Br4 1.88 -1.27 2.48; H5 2.32 1.71 1.25; Ti(s) -0.10 -0.01 -1.23; Al(s) -1.47 -2.17 0.08; Al(s) 1.26 2.16 -0.02; Al(s) 1.30 -2.19 0.01; Al(s) -1.50 2.19 0.08"}}, "doubts": ["Some of these results are doubtful; see the notes after them."], "notes_on_the_results": {"doubts": ["TiBr3* has a moment in r²SCAN+rVV10 that differs from rev-vdW-DF2's by over 2 μB, so that energy may include the slab's own magnetism.", "TiBr3* had the program's warning on its electronic state: unconfirmed state.", "The top has a moment in r²SCAN+rVV10 that differs from rev-vdW-DF2's by over 2 μB, so that energy may include the slab's own magnetism."]}, "run_times": ["a search for a fragment's poses with the learned potential PET-MAD (89 atoms): 422 s on 16 vCPUs (AMD EPYC).", "a search for a step's saddles with the learned potential PET-MAD (89 atoms): 446 s on 16 vCPUs (AMD EPYC).", "rev-vdW-DF2 search for a saddle and its ends in our DFT code, with the learned potential PET-MAD choosing the steps (89 atoms): 759 s on 16 vCPUs (AMD EPYC).", "rev-vdW-DF2 relaxation of a slab in our DFT code (84 atoms): 22 s on 16 vCPUs (AMD EPYC).", "rev-vdW-DF2 single point on a slab in our DFT code, with a search for lower electronic states, 3 runs (84 to 89 atoms): 16 to 228 s each on 16 vCPUs (AMD EPYC).", "r²SCAN+rVV10 single point on a slab in our DFT code, with a search for lower electronic states, 2 runs (84 to 89 atoms): 87 to 1,759 s each on 16 vCPUs (AMD EPYC, Intel Xeon).", "optB88-vdW single point on a slab in our DFT code, with a search for lower electronic states, 2 runs (84 to 89 atoms): 23 to 193 s each on 16 vCPUs (AMD EPYC).", "RPBE single point on a slab in our DFT code, with a search for lower electronic states, 2 runs (84 to 89 atoms): 21 to 241 s each on 16 vCPUs (AMD EPYC, Intel Xeon).", "searches for saddles and their ends with a learned potential, and not DFT (89 atoms): 20 s on one shared H100.", "rev-vdW-DF2 force constants of an adsorbate by finite differences in our DFT code (89 atoms): 484 s on 16 vCPUs (AMD EPYC)."]}